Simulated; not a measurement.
{"formula": "Sc2Rh5ZnB2", "space_group": "P4/mbm", "property": "surface energy and work function", "of": {"face": "(2 1 0)", "terminations": ["Sc, with Rh (out of Rh3Zn) at 0.13 Å and Sc at 0.84 Å beneath it as cut", "Sc, with Rh2Zn (out of Rh3Zn) at 0.11 Å and Sc at 0.84 Å beneath it as cut"]}, "method": {"name": "r²SCAN on a slab", "program": "dft", "known_error": "In our r²SCAN tests, work functions were 0.2 eV too low on average and up to 0.7 (37 faces of 16 crystals), and five elements' mean surface energies within 21% of measurement; compounds' are untested."}, "notes": ["The surface stress is rough: in our test on one face of a metal, it went from 0.8 to 1.9 N/m with the mesh and the thickness.", "The cut isn't flat, but goes round some atoms.", "The cut breaks 22.2 Sc–Rh (2.76 to 2.92 Å), 12.7 Rh–Rh (2.71 to 2.99 Å), 12.7 Rh–Zn (2.60 Å), 6.3 Sc–B (2.60 to 2.83 Å) and 3.2 Rh–B (2.25 Å) bonds per nm², for the two new faces together.", "The slab's two sides differ, so its energy and stress are their means, and any pair of numbers is in the order of the terminations.", "The slab is bare and stoichiometric. A learned potential (PET-OMat) chose its cut and starting positions, from which r²SCAN relaxed it, with its middle held. A reconstruction may have been missed, and no other thickness was tried."], "structure": {"cell": {"a": 9.277, "c": 3.038}, "sites": [["Sc", "4g", 0.1754, 0.6754, 0], ["Rh", "2c", 0, 0.5, 0.5], ["Rh", "8j", 0.0705, 0.2169, 0.5], ["Zn", "2a", 0, 0, 0], ["B", "4g", 0.374, 0.874, 0]], "relaxed_in": "r²SCAN", "starting_structure": "a calculated one from the Materials Cloud three-dimensional crystals database, as copied in the data set Massive Atomic Diversity", "slab": {"atoms": 60, "thickness_A": 12.4, "surface_cell": {"a": 3.04, "b": 20.75, "gamma": 90.0}}}, "values": {"mean_surface_energy_J_per_m2": 2.24, "work_function_eV": [4.22, 4.08], "mean_tensile_surface_stress_averaged_over_directions_N_per_m": 1.6, "outer_atoms_move_out_from_slab_middle_A": [{"Sc": -0.18}, {"Sc": -0.15}]}, "ground_state": {"method": "r²SCAN", "program": "dft", "energy_above_hull_meV_per_atom": 0, "magnetic_order": "none"}, "notes_on_the_results": {"notes": ["Another cut of this face gives 2.24 J/m², as the mean of its two sides."]}, "run_times": {"this_property": ["The learned potential PET-OMat, first guess at the structure, which DFT may not use (20 atoms): 8 s on 4 vCPUs (Intel Xeon).", "The learned potential PET-OMat, screening and relaxations of candidate slabs, 3 runs (at most 112 atoms): from 55 s (1 face) to 2.2 min (9 faces) on 16 vCPUs, summing to 4.1 min.", "r²SCAN relaxation in a fixed cell, 2 runs (40 atoms, 36 k-points, cell with vacuum, 4 steps): 3.4 to 5.8 min each on 4 vCPUs (Intel Xeon).", "r²SCAN relaxation in a fixed cell, 4 runs (cell with vacuum): from 59 s (40 atoms, 48 k-points, 4 steps) to 6.7 min (60 atoms, 24 k-points, 5 steps) on 16 vCPUs (Intel Xeon), summing to 11 min.", "r²SCAN single point (40 atoms, 90 k-points, cell with vacuum): 5 s on one H100 GPU.", "r²SCAN single point, 4 runs: from 82 s (20 atoms, 864 k-points) to 4.8 min (40 atoms, 90 k-points, cell with vacuum) on 4 vCPUs, summing to 12 min.", "r²SCAN single point, 4 runs (cell with vacuum): from 1.8 min (40 atoms, 108 k-points) to 2.8 min (60 atoms, 54 k-points) on 16 vCPUs, summing to 8.7 min.", "Together these used 7.7 vCPU-hours and 5 s of an H100.", "These runs were for 6 cuts of its faces together."]}}